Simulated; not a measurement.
{"series": "P in place of the Si on the dangling bonds in a stack of Si₃N₄ on the polar faces of GaN", "what_changes": "the site", "about": "These values are gathered from the members' own records, and the series may have further members that aren't given here. A pair of members is compared in the methods that have both. The methods disagree on it if two put it in opposite orders, each by more than any stated margin, and it's otherwise too close to tell if one is within that margin. Signs are counted likewise. A percentage is null where the mean size is within the margin. Agreement between methods doesn't show that they're right.", "quantities": [{"quantity": "the energy that passivation takes up, in eV, with atoms exchanged with their elements and the Fermi level at mid-gap in GaN", "methods_and_checks": ["Plane-wave PAW DFT, with waves that fade out about a cutoff of 510 eV and end at 561, the one k-point (¼, ¼, ¼) and 0.01 eV of Gaussian smearing. The meta-GGA r²SCAN and the screened hybrid HSE06 each relaxed all the atoms, at a fixed lattice. The learned potential PET-MAD proposed the forms. Each defect is in its lowest held charge, and a group such as OH is whole unless a note says otherwise. A layer's band edges are calculated apart, in the same functional on a k-mesh, and lined up by the potential at its inner atoms. They are the bulk material's, and lack a thin layer's confinement, though a monolayer's are those of the lone sheet. A crystal's have r²SCAN's shift from spin–orbit coupling, which nothing else has, and a glass's lie in the tails of its bands. Against 10 measured activation energies of H₂'s reaction with dangling bonds and of the H's loss, with zero-point terms, HSE06 was 0.35 eV off on average (16% of their size). That missed our marks, but beat predicting no change between like cases. The others' mean misses were: HISS 0.36 eV (17%), r²SCAN 0.39 eV (18%). At the Si and Ge of a channel, its barriers counted from H₂ in the gas were on average 0.33 eV too low (21%), and its energies to free an H atom 0.48 eV too high (18%). Some of the measured barriers count from H₂ dissolved in the oxide, which could move that first error by 0.1 eV (6%) either way. Those are all in Si, SiGe, SiC or SiO₂, and no other material's, passivant's or step's energy was checked. r²SCAN's anharmonic X–H stretches were on average 2.6% from 12 measured ones, some of them on free surfaces. That failed our check, as it did no better between like cases than predicting no change. Against 10 measured levels of dangling bonds at Si and SiC under SiO₂, HSE06 was 0.58 eV off on average (28% of the gap). That failed our check, as it did no better between like cases than predicting no change. On Si its +1/0 levels were on average 0.31 eV too low (28%), and its 0/−1 levels 0.13 eV too high (12%). On SiC those of a C adatom over a second-layer C, which may not be the measured centre, were 2.01 eV too high (62%). On the hollow site, which was tried afterwards, its +1/0 level was 0.43 eV too low (13%), and its 0/−1 level 0.92 eV too high (28%). Against 46 measured levels of main-group defects in bulk crystals, placed in the middle of such stacks' channels, HSE06 gave a value for 43, and was 0.13 eV off on average (7% of the gap). That missed our marks, but beat predicting no change between like cases. Against 24 measured levels of transition metals placed likewise, HSE06 was 0.18 eV off on average (13% of the gap). That passed our check. Against 9 measured levels in insulators, which are less surely assigned, HSE06 gave a value for 7, and was 0.54 eV off on average (8% of the insulator's calculated gap), mostly too low. That missed our marks, but beat predicting no change between like cases. Against 36 measured valence offsets at insulators, HSE06 was 0.73 eV off on average (36% of their size), mostly too low. That missed our marks, but beat predicting no change between like cases. HSE06's isotropic hyperfine couplings were a median of 22% from 9 measured ones. That missed our marks, but beat predicting no change between like cases. For Si₃N₄ on the polar faces of GaN, the HSE06 barrier for holes from amorphous Si₃N₄ into GaN, at its (0001) face, is 0.10 eV (23%) over the median of 4 laboratories' measurements, which span 1.6 eV. For Si₃N₄ on the polar faces of GaN, the HSE06 barrier for holes from GaN into amorphous Si₃N₄, at its (000-1) face, is 0.51 eV (11% of the latter layer's calculated gap) under the median of 2 laboratories' measurements. At the nitride's K centre (a dangling bond on Si with three N behind it), HSE06 had the neutral's spin on that Si, as measured, at 6 of 6 sites, and the measured negative U at 2 of 6 sites (with no value at 1). The mean of its two levels was 1.22 eV too low (27% of the gap). This is no independent check. "], "members": [{"member": "a dangling bond on Si, backed by three N, at H166, 5.1 Å into the amorphous Si₃N₄ from interface 2, the N face, (000-1), of GaN under Si₃N₄", "HSE06": -0.22, "HISS": -0.16, "r²SCAN": -0.05}, {"member": "a dangling bond on Si, backed by three N, at H168, 1.0 Å into the amorphous Si₃N₄ from interface 2, the N face, (000-1), of GaN under Si₃N₄", "note": "At mid-gap HSE06 has the charge +1 when bare, and 0 with the passivant. With the passivant: In r²SCAN charge +2 lies 0.36 eV lower, by its relaxation alone, once the defect has moved to a site nearby, which isn't counted here.", "HSE06": 2.15, "HISS": 2.16, "r²SCAN": 2.01}], "agreement": {"margin": 0.05, "all methods": {"on_each_member's_sign": {"agree": 1, "disagree": 0, "too_close_to_tell": 1}, "on_each_pair's_order": {"agree": 1, "disagree": 0}}, "HISS against HSE06": {"on_each_member's_sign": {"agree": 2, "disagree": 0}, "on_each_pair's_order": {"agree": 1, "disagree": 0}, "mean_difference": 0.035, "mean_absolute_difference_as_percent_of_the_mean_size": 3.0, "mean_absolute_difference_in_changes_between_members_as_percent_of_their_mean_size": 2.1}, "r²SCAN against HSE06": {"on_each_member's_sign": {"agree": 1, "disagree": 0, "too_close_to_tell": 1}, "on_each_pair's_order": {"agree": 1, "disagree": 0}, "mean_difference": 0.015, "mean_absolute_difference_as_percent_of_the_mean_size": 13.1, "mean_absolute_difference_in_changes_between_members_as_percent_of_their_mean_size": 13.1}}}, {"quantity": "the level +2/+1 with the passivant, in eV over the valence edge of GaN", "methods_and_checks": ["Plane-wave PAW DFT, with waves that fade out about a cutoff of 510 eV and end at 561, the one k-point (¼, ¼, ¼) and 0.01 eV of Gaussian smearing. The meta-GGA r²SCAN and the screened hybrid HSE06 each relaxed all the atoms, at a fixed lattice. The learned potential PET-MAD proposed the forms. Each defect is in its lowest held charge, and a group such as OH is whole unless a note says otherwise. A layer's band edges are calculated apart, in the same functional on a k-mesh, and lined up by the potential at its inner atoms. They are the bulk material's, and lack a thin layer's confinement, though a monolayer's are those of the lone sheet. A crystal's have r²SCAN's shift from spin–orbit coupling, which nothing else has, and a glass's lie in the tails of its bands. Against 10 measured activation energies of H₂'s reaction with dangling bonds and of the H's loss, with zero-point terms, HSE06 was 0.35 eV off on average (16% of their size). That missed our marks, but beat predicting no change between like cases. The others' mean misses were: HISS 0.36 eV (17%), r²SCAN 0.39 eV (18%). At the Si and Ge of a channel, its barriers counted from H₂ in the gas were on average 0.33 eV too low (21%), and its energies to free an H atom 0.48 eV too high (18%). Some of the measured barriers count from H₂ dissolved in the oxide, which could move that first error by 0.1 eV (6%) either way. Those are all in Si, SiGe, SiC or SiO₂, and no other material's, passivant's or step's energy was checked. r²SCAN's anharmonic X–H stretches were on average 2.6% from 12 measured ones, some of them on free surfaces. That failed our check, as it did no better between like cases than predicting no change. Against 10 measured levels of dangling bonds at Si and SiC under SiO₂, HSE06 was 0.58 eV off on average (28% of the gap). That failed our check, as it did no better between like cases than predicting no change. On Si its +1/0 levels were on average 0.31 eV too low (28%), and its 0/−1 levels 0.13 eV too high (12%). On SiC those of a C adatom over a second-layer C, which may not be the measured centre, were 2.01 eV too high (62%). On the hollow site, which was tried afterwards, its +1/0 level was 0.43 eV too low (13%), and its 0/−1 level 0.92 eV too high (28%). Against 46 measured levels of main-group defects in bulk crystals, placed in the middle of such stacks' channels, HSE06 gave a value for 43, and was 0.13 eV off on average (7% of the gap). That missed our marks, but beat predicting no change between like cases. Against 24 measured levels of transition metals placed likewise, HSE06 was 0.18 eV off on average (13% of the gap). That passed our check. Against 9 measured levels in insulators, which are less surely assigned, HSE06 gave a value for 7, and was 0.54 eV off on average (8% of the insulator's calculated gap), mostly too low. That missed our marks, but beat predicting no change between like cases. Against 36 measured valence offsets at insulators, HSE06 was 0.73 eV off on average (36% of their size), mostly too low. That missed our marks, but beat predicting no change between like cases. HSE06's isotropic hyperfine couplings were a median of 22% from 9 measured ones. That missed our marks, but beat predicting no change between like cases. For Si₃N₄ on the polar faces of GaN, the HSE06 barrier for holes from amorphous Si₃N₄ into GaN, at its (0001) face, is 0.10 eV (23%) over the median of 4 laboratories' measurements, which span 1.6 eV. For Si₃N₄ on the polar faces of GaN, the HSE06 barrier for holes from GaN into amorphous Si₃N₄, at its (000-1) face, is 0.51 eV (11% of the latter layer's calculated gap) under the median of 2 laboratories' measurements. At the nitride's K centre (a dangling bond on Si with three N behind it), HSE06 had the neutral's spin on that Si, as measured, at 6 of 6 sites, and the measured negative U at 2 of 6 sites (with no value at 1). The mean of its two levels was 1.22 eV too low (27% of the gap). This is no independent check. "], "members": [{"member": "a dangling bond on Si, backed by three N, at H166, 5.1 Å into the amorphous Si₃N₄ from interface 2, the N face, (000-1), of GaN under Si₃N₄", "note": "In HSE06 these two charges are never the lowest together.", "HSE06": 1.18, "HISS": 1.53, "TASK": 0.84}, {"member": "a dangling bond on Si, backed by three N, at H168, 1.0 Å into the amorphous Si₃N₄ from interface 2, the N face, (000-1), of GaN under Si₃N₄", "note": "In HSE06 these two charges are never the lowest together. With the passivant: In r²SCAN charge +2 lies 0.36 eV lower, by its relaxation alone, once the defect has moved to a site nearby, which isn't counted here.", "HSE06": 1.43, "HISS": 1.65, "TASK": 0.76, "r²SCAN": 0.77}], "agreement": {"margin": 0.05, "HISS against HSE06": {"on_each_member's_sign": {"agree": 2, "disagree": 0}, "on_each_pair's_order": {"agree": 1, "disagree": 0}, "mean_difference": 0.285, "mean_absolute_difference_as_percent_of_the_mean_size": 21.8, "mean_absolute_difference_in_changes_between_members_as_percent_of_their_mean_size": 52.0}, "TASK against HSE06": {"on_each_member's_sign": {"agree": 2, "disagree": 0}, "on_each_pair's_order": {"agree": 0, "disagree": 1}, "mean_difference": -0.505, "mean_absolute_difference_as_percent_of_the_mean_size": 38.7, "mean_absolute_difference_in_changes_between_members_as_percent_of_their_mean_size": 132.0}}}, {"quantity": "the level +2/0 with the passivant, in eV over the valence edge of GaN", "methods_and_checks": ["Plane-wave PAW DFT, with waves that fade out about a cutoff of 510 eV and end at 561, the one k-point (¼, ¼, ¼) and 0.01 eV of Gaussian smearing. The meta-GGA r²SCAN and the screened hybrid HSE06 each relaxed all the atoms, at a fixed lattice. The learned potential PET-MAD proposed the forms. Each defect is in its lowest held charge, and a group such as OH is whole unless a note says otherwise. A layer's band edges are calculated apart, in the same functional on a k-mesh, and lined up by the potential at its inner atoms. They are the bulk material's, and lack a thin layer's confinement, though a monolayer's are those of the lone sheet. A crystal's have r²SCAN's shift from spin–orbit coupling, which nothing else has, and a glass's lie in the tails of its bands. Against 10 measured activation energies of H₂'s reaction with dangling bonds and of the H's loss, with zero-point terms, HSE06 was 0.35 eV off on average (16% of their size). That missed our marks, but beat predicting no change between like cases. The others' mean misses were: HISS 0.36 eV (17%), r²SCAN 0.39 eV (18%). At the Si and Ge of a channel, its barriers counted from H₂ in the gas were on average 0.33 eV too low (21%), and its energies to free an H atom 0.48 eV too high (18%). Some of the measured barriers count from H₂ dissolved in the oxide, which could move that first error by 0.1 eV (6%) either way. Those are all in Si, SiGe, SiC or SiO₂, and no other material's, passivant's or step's energy was checked. r²SCAN's anharmonic X–H stretches were on average 2.6% from 12 measured ones, some of them on free surfaces. That failed our check, as it did no better between like cases than predicting no change. Against 10 measured levels of dangling bonds at Si and SiC under SiO₂, HSE06 was 0.58 eV off on average (28% of the gap). That failed our check, as it did no better between like cases than predicting no change. On Si its +1/0 levels were on average 0.31 eV too low (28%), and its 0/−1 levels 0.13 eV too high (12%). On SiC those of a C adatom over a second-layer C, which may not be the measured centre, were 2.01 eV too high (62%). On the hollow site, which was tried afterwards, its +1/0 level was 0.43 eV too low (13%), and its 0/−1 level 0.92 eV too high (28%). Against 46 measured levels of main-group defects in bulk crystals, placed in the middle of such stacks' channels, HSE06 gave a value for 43, and was 0.13 eV off on average (7% of the gap). That missed our marks, but beat predicting no change between like cases. Against 24 measured levels of transition metals placed likewise, HSE06 was 0.18 eV off on average (13% of the gap). That passed our check. Against 9 measured levels in insulators, which are less surely assigned, HSE06 gave a value for 7, and was 0.54 eV off on average (8% of the insulator's calculated gap), mostly too low. That missed our marks, but beat predicting no change between like cases. Against 36 measured valence offsets at insulators, HSE06 was 0.73 eV off on average (36% of their size), mostly too low. That missed our marks, but beat predicting no change between like cases. HSE06's isotropic hyperfine couplings were a median of 22% from 9 measured ones. That missed our marks, but beat predicting no change between like cases. For Si₃N₄ on the polar faces of GaN, the HSE06 barrier for holes from amorphous Si₃N₄ into GaN, at its (0001) face, is 0.10 eV (23%) over the median of 4 laboratories' measurements, which span 1.6 eV. For Si₃N₄ on the polar faces of GaN, the HSE06 barrier for holes from GaN into amorphous Si₃N₄, at its (000-1) face, is 0.51 eV (11% of the latter layer's calculated gap) under the median of 2 laboratories' measurements. At the nitride's K centre (a dangling bond on Si with three N behind it), HSE06 had the neutral's spin on that Si, as measured, at 6 of 6 sites, and the measured negative U at 2 of 6 sites (with no value at 1). The mean of its two levels was 1.22 eV too low (27% of the gap). This is no independent check. "], "members": [{"member": "a dangling bond on Si, backed by three N, at H166, 5.1 Å into the amorphous Si₃N₄ from interface 2, the N face, (000-1), of GaN under Si₃N₄", "HSE06": 1.05, "HISS": 1.42, "TASK": 0.73}, {"member": "a dangling bond on Si, backed by three N, at H168, 1.0 Å into the amorphous Si₃N₄ from interface 2, the N face, (000-1), of GaN under Si₃N₄", "note": "With the passivant: In r²SCAN charge +2 lies 0.36 eV lower, by its relaxation alone, once the defect has moved to a site nearby, which isn't counted here.", "HSE06": 1.41, "HISS": 1.74, "TASK": 0.91, "r²SCAN": 0.83}], "agreement": {"margin": 0.05, "HISS against HSE06": {"on_each_member's_sign": {"agree": 2, "disagree": 0}, "on_each_pair's_order": {"agree": 1, "disagree": 0}, "mean_difference": 0.35, "mean_absolute_difference_as_percent_of_the_mean_size": 28.5, "mean_absolute_difference_in_changes_between_members_as_percent_of_their_mean_size": 11.1}, "TASK against HSE06": {"on_each_member's_sign": {"agree": 2, "disagree": 0}, "on_each_pair's_order": {"agree": 1, "disagree": 0}, "mean_difference": -0.41, "mean_absolute_difference_as_percent_of_the_mean_size": 33.3, "mean_absolute_difference_in_changes_between_members_as_percent_of_their_mean_size": 50.0}}}, {"quantity": "the level +1/0 with the passivant, in eV over the valence edge of GaN", "methods_and_checks": ["Plane-wave PAW DFT, with waves that fade out about a cutoff of 510 eV and end at 561, the one k-point (¼, ¼, ¼) and 0.01 eV of Gaussian smearing. The meta-GGA r²SCAN and the screened hybrid HSE06 each relaxed all the atoms, at a fixed lattice. The learned potential PET-MAD proposed the forms. Each defect is in its lowest held charge, and a group such as OH is whole unless a note says otherwise. A layer's band edges are calculated apart, in the same functional on a k-mesh, and lined up by the potential at its inner atoms. They are the bulk material's, and lack a thin layer's confinement, though a monolayer's are those of the lone sheet. A crystal's have r²SCAN's shift from spin–orbit coupling, which nothing else has, and a glass's lie in the tails of its bands. Against 10 measured activation energies of H₂'s reaction with dangling bonds and of the H's loss, with zero-point terms, HSE06 was 0.35 eV off on average (16% of their size). That missed our marks, but beat predicting no change between like cases. The others' mean misses were: HISS 0.36 eV (17%), r²SCAN 0.39 eV (18%). At the Si and Ge of a channel, its barriers counted from H₂ in the gas were on average 0.33 eV too low (21%), and its energies to free an H atom 0.48 eV too high (18%). Some of the measured barriers count from H₂ dissolved in the oxide, which could move that first error by 0.1 eV (6%) either way. Those are all in Si, SiGe, SiC or SiO₂, and no other material's, passivant's or step's energy was checked. r²SCAN's anharmonic X–H stretches were on average 2.6% from 12 measured ones, some of them on free surfaces. That failed our check, as it did no better between like cases than predicting no change. Against 10 measured levels of dangling bonds at Si and SiC under SiO₂, HSE06 was 0.58 eV off on average (28% of the gap). That failed our check, as it did no better between like cases than predicting no change. On Si its +1/0 levels were on average 0.31 eV too low (28%), and its 0/−1 levels 0.13 eV too high (12%). On SiC those of a C adatom over a second-layer C, which may not be the measured centre, were 2.01 eV too high (62%). On the hollow site, which was tried afterwards, its +1/0 level was 0.43 eV too low (13%), and its 0/−1 level 0.92 eV too high (28%). Against 46 measured levels of main-group defects in bulk crystals, placed in the middle of such stacks' channels, HSE06 gave a value for 43, and was 0.13 eV off on average (7% of the gap). That missed our marks, but beat predicting no change between like cases. Against 24 measured levels of transition metals placed likewise, HSE06 was 0.18 eV off on average (13% of the gap). That passed our check. Against 9 measured levels in insulators, which are less surely assigned, HSE06 gave a value for 7, and was 0.54 eV off on average (8% of the insulator's calculated gap), mostly too low. That missed our marks, but beat predicting no change between like cases. Against 36 measured valence offsets at insulators, HSE06 was 0.73 eV off on average (36% of their size), mostly too low. That missed our marks, but beat predicting no change between like cases. HSE06's isotropic hyperfine couplings were a median of 22% from 9 measured ones. That missed our marks, but beat predicting no change between like cases. For Si₃N₄ on the polar faces of GaN, the HSE06 barrier for holes from amorphous Si₃N₄ into GaN, at its (0001) face, is 0.10 eV (23%) over the median of 4 laboratories' measurements, which span 1.6 eV. For Si₃N₄ on the polar faces of GaN, the HSE06 barrier for holes from GaN into amorphous Si₃N₄, at its (000-1) face, is 0.51 eV (11% of the latter layer's calculated gap) under the median of 2 laboratories' measurements. At the nitride's K centre (a dangling bond on Si with three N behind it), HSE06 had the neutral's spin on that Si, as measured, at 6 of 6 sites, and the measured negative U at 2 of 6 sites (with no value at 1). The mean of its two levels was 1.22 eV too low (27% of the gap). This is no independent check. "], "members": [{"member": "a dangling bond on Si, backed by three N, at H166, 5.1 Å into the amorphous Si₃N₄ from interface 2, the N face, (000-1), of GaN under Si₃N₄", "note": "In HSE06 these two charges are never the lowest together.", "HSE06": 0.92, "HISS": 1.3, "TASK": 0.61, "r²SCAN": 0.46}, {"member": "a dangling bond on Si, backed by three N, at H168, 1.0 Å into the amorphous Si₃N₄ from interface 2, the N face, (000-1), of GaN under Si₃N₄", "note": "In HSE06 these two charges are never the lowest together. With the passivant: In r²SCAN charge +2 lies 0.36 eV lower, by its relaxation alone, once the defect has moved to a site nearby, which isn't counted here.", "HSE06": 1.4, "HISS": 1.82, "TASK": 1.06, "r²SCAN": 0.89}], "agreement": {"margin": 0.05, "HISS against HSE06": {"on_each_member's_sign": {"agree": 2, "disagree": 0}, "on_each_pair's_order": {"agree": 1, "disagree": 0}, "mean_difference": 0.4, "mean_absolute_difference_as_percent_of_the_mean_size": 34.5, "mean_absolute_difference_in_changes_between_members_as_percent_of_their_mean_size": 8.3}, "TASK against HSE06": {"on_each_member's_sign": {"agree": 2, "disagree": 0}, "on_each_pair's_order": {"agree": 1, "disagree": 0}, "mean_difference": -0.325, "mean_absolute_difference_as_percent_of_the_mean_size": 28.0, "mean_absolute_difference_in_changes_between_members_as_percent_of_their_mean_size": 6.2}, "r²SCAN against HSE06": {"on_each_member's_sign": {"agree": 2, "disagree": 0}, "on_each_pair's_order": {"agree": 1, "disagree": 0}, "mean_difference": -0.485, "mean_absolute_difference_as_percent_of_the_mean_size": 41.8, "mean_absolute_difference_in_changes_between_members_as_percent_of_their_mean_size": 10.4}}}, {"quantity": "the level 0/−1 with the passivant, in eV over the valence edge of GaN", "methods_and_checks": ["Plane-wave PAW DFT, with waves that fade out about a cutoff of 510 eV and end at 561, the one k-point (¼, ¼, ¼) and 0.01 eV of Gaussian smearing. The meta-GGA r²SCAN and the screened hybrid HSE06 each relaxed all the atoms, at a fixed lattice. The learned potential PET-MAD proposed the forms. Each defect is in its lowest held charge, and a group such as OH is whole unless a note says otherwise. A layer's band edges are calculated apart, in the same functional on a k-mesh, and lined up by the potential at its inner atoms. They are the bulk material's, and lack a thin layer's confinement, though a monolayer's are those of the lone sheet. A crystal's have r²SCAN's shift from spin–orbit coupling, which nothing else has, and a glass's lie in the tails of its bands. Against 10 measured activation energies of H₂'s reaction with dangling bonds and of the H's loss, with zero-point terms, HSE06 was 0.35 eV off on average (16% of their size). That missed our marks, but beat predicting no change between like cases. The others' mean misses were: HISS 0.36 eV (17%), r²SCAN 0.39 eV (18%). At the Si and Ge of a channel, its barriers counted from H₂ in the gas were on average 0.33 eV too low (21%), and its energies to free an H atom 0.48 eV too high (18%). Some of the measured barriers count from H₂ dissolved in the oxide, which could move that first error by 0.1 eV (6%) either way. Those are all in Si, SiGe, SiC or SiO₂, and no other material's, passivant's or step's energy was checked. r²SCAN's anharmonic X–H stretches were on average 2.6% from 12 measured ones, some of them on free surfaces. That failed our check, as it did no better between like cases than predicting no change. Against 10 measured levels of dangling bonds at Si and SiC under SiO₂, HSE06 was 0.58 eV off on average (28% of the gap). That failed our check, as it did no better between like cases than predicting no change. On Si its +1/0 levels were on average 0.31 eV too low (28%), and its 0/−1 levels 0.13 eV too high (12%). On SiC those of a C adatom over a second-layer C, which may not be the measured centre, were 2.01 eV too high (62%). On the hollow site, which was tried afterwards, its +1/0 level was 0.43 eV too low (13%), and its 0/−1 level 0.92 eV too high (28%). Against 46 measured levels of main-group defects in bulk crystals, placed in the middle of such stacks' channels, HSE06 gave a value for 43, and was 0.13 eV off on average (7% of the gap). That missed our marks, but beat predicting no change between like cases. Against 24 measured levels of transition metals placed likewise, HSE06 was 0.18 eV off on average (13% of the gap). That passed our check. Against 9 measured levels in insulators, which are less surely assigned, HSE06 gave a value for 7, and was 0.54 eV off on average (8% of the insulator's calculated gap), mostly too low. That missed our marks, but beat predicting no change between like cases. Against 36 measured valence offsets at insulators, HSE06 was 0.73 eV off on average (36% of their size), mostly too low. That missed our marks, but beat predicting no change between like cases. HSE06's isotropic hyperfine couplings were a median of 22% from 9 measured ones. That missed our marks, but beat predicting no change between like cases. For Si₃N₄ on the polar faces of GaN, the HSE06 barrier for holes from amorphous Si₃N₄ into GaN, at its (0001) face, is 0.10 eV (23%) over the median of 4 laboratories' measurements, which span 1.6 eV. For Si₃N₄ on the polar faces of GaN, the HSE06 barrier for holes from GaN into amorphous Si₃N₄, at its (000-1) face, is 0.51 eV (11% of the latter layer's calculated gap) under the median of 2 laboratories' measurements. At the nitride's K centre (a dangling bond on Si with three N behind it), HSE06 had the neutral's spin on that Si, as measured, at 6 of 6 sites, and the measured negative U at 2 of 6 sites (with no value at 1). The mean of its two levels was 1.22 eV too low (27% of the gap). This is no independent check. "], "members": [{"member": "a dangling bond on Si, backed by three N, at H166, 5.1 Å into the amorphous Si₃N₄ from interface 2, the N face, (000-1), of GaN under Si₃N₄", "HSE06": 3.23, "HISS": 3.69, "TASK": 2.78, "r²SCAN": 2.48}, {"member": "a dangling bond on Si, backed by three N, at H168, 1.0 Å into the amorphous Si₃N₄ from interface 2, the N face, (000-1), of GaN under Si₃N₄", "note": "With the passivant: In r²SCAN charge +2 lies 0.36 eV lower, by its relaxation alone, once the defect has moved to a site nearby, which isn't counted here.", "HSE06": 3.12, "HISS": 3.46, "TASK": 3.05, "r²SCAN": 2.52}], "agreement": {"margin": 0.05, "HISS against HSE06": {"on_each_member's_sign": {"agree": 2, "disagree": 0}, "on_each_pair's_order": {"agree": 1, "disagree": 0}, "mean_difference": 0.4, "mean_absolute_difference_as_percent_of_the_mean_size": 12.6, "mean_absolute_difference_in_changes_between_members_as_percent_of_their_mean_size": 109.1}, "TASK against HSE06": {"on_each_member's_sign": {"agree": 2, "disagree": 0}, "on_each_pair's_order": {"agree": 0, "disagree": 1}, "mean_difference": -0.26, "mean_absolute_difference_as_percent_of_the_mean_size": 8.2, "mean_absolute_difference_in_changes_between_members_as_percent_of_their_mean_size": 345.5}, "r²SCAN against HSE06": {"on_each_member's_sign": {"agree": 2, "disagree": 0}, "on_each_pair's_order": {"agree": 0, "disagree": 0, "too_close_to_tell": 1}, "mean_difference": -0.675, "mean_absolute_difference_as_percent_of_the_mean_size": 21.3, "mean_absolute_difference_in_changes_between_members_as_percent_of_their_mean_size": 136.4}}}, {"quantity": "the level −1/−2 with the passivant, in eV over the valence edge of GaN", "methods_and_checks": ["Plane-wave PAW DFT, with waves that fade out about a cutoff of 510 eV and end at 561, the one k-point (¼, ¼, ¼) and 0.01 eV of Gaussian smearing. The meta-GGA r²SCAN and the screened hybrid HSE06 each relaxed all the atoms, at a fixed lattice. The learned potential PET-MAD proposed the forms. Each defect is in its lowest held charge, and a group such as OH is whole unless a note says otherwise. A layer's band edges are calculated apart, in the same functional on a k-mesh, and lined up by the potential at its inner atoms. They are the bulk material's, and lack a thin layer's confinement, though a monolayer's are those of the lone sheet. A crystal's have r²SCAN's shift from spin–orbit coupling, which nothing else has, and a glass's lie in the tails of its bands. Against 10 measured activation energies of H₂'s reaction with dangling bonds and of the H's loss, with zero-point terms, HSE06 was 0.35 eV off on average (16% of their size). That missed our marks, but beat predicting no change between like cases. The others' mean misses were: HISS 0.36 eV (17%), r²SCAN 0.39 eV (18%). At the Si and Ge of a channel, its barriers counted from H₂ in the gas were on average 0.33 eV too low (21%), and its energies to free an H atom 0.48 eV too high (18%). Some of the measured barriers count from H₂ dissolved in the oxide, which could move that first error by 0.1 eV (6%) either way. Those are all in Si, SiGe, SiC or SiO₂, and no other material's, passivant's or step's energy was checked. r²SCAN's anharmonic X–H stretches were on average 2.6% from 12 measured ones, some of them on free surfaces. That failed our check, as it did no better between like cases than predicting no change. Against 10 measured levels of dangling bonds at Si and SiC under SiO₂, HSE06 was 0.58 eV off on average (28% of the gap). That failed our check, as it did no better between like cases than predicting no change. On Si its +1/0 levels were on average 0.31 eV too low (28%), and its 0/−1 levels 0.13 eV too high (12%). On SiC those of a C adatom over a second-layer C, which may not be the measured centre, were 2.01 eV too high (62%). On the hollow site, which was tried afterwards, its +1/0 level was 0.43 eV too low (13%), and its 0/−1 level 0.92 eV too high (28%). Against 46 measured levels of main-group defects in bulk crystals, placed in the middle of such stacks' channels, HSE06 gave a value for 43, and was 0.13 eV off on average (7% of the gap). That missed our marks, but beat predicting no change between like cases. Against 24 measured levels of transition metals placed likewise, HSE06 was 0.18 eV off on average (13% of the gap). That passed our check. Against 9 measured levels in insulators, which are less surely assigned, HSE06 gave a value for 7, and was 0.54 eV off on average (8% of the insulator's calculated gap), mostly too low. That missed our marks, but beat predicting no change between like cases. Against 36 measured valence offsets at insulators, HSE06 was 0.73 eV off on average (36% of their size), mostly too low. That missed our marks, but beat predicting no change between like cases. HSE06's isotropic hyperfine couplings were a median of 22% from 9 measured ones. That missed our marks, but beat predicting no change between like cases. For Si₃N₄ on the polar faces of GaN, the HSE06 barrier for holes from amorphous Si₃N₄ into GaN, at its (0001) face, is 0.10 eV (23%) over the median of 4 laboratories' measurements, which span 1.6 eV. For Si₃N₄ on the polar faces of GaN, the HSE06 barrier for holes from GaN into amorphous Si₃N₄, at its (000-1) face, is 0.51 eV (11% of the latter layer's calculated gap) under the median of 2 laboratories' measurements. At the nitride's K centre (a dangling bond on Si with three N behind it), HSE06 had the neutral's spin on that Si, as measured, at 6 of 6 sites, and the measured negative U at 2 of 6 sites (with no value at 1). The mean of its two levels was 1.22 eV too low (27% of the gap). This is no independent check. "], "members": [{"member": "a dangling bond on Si, backed by three N, at H166, 5.1 Å into the amorphous Si₃N₄ from interface 2, the N face, (000-1), of GaN under Si₃N₄", "HSE06": 3.54, "HISS": 4.14, "TASK": 3.23, "r²SCAN": 2.96}, {"member": "a dangling bond on Si, backed by three N, at H168, 1.0 Å into the amorphous Si₃N₄ from interface 2, the N face, (000-1), of GaN under Si₃N₄", "note": "With the passivant: In r²SCAN charge +2 lies 0.36 eV lower, by its relaxation alone, once the defect has moved to a site nearby, which isn't counted here.", "HSE06": 3.99, "HISS": 4.49, "TASK": 3.69, "r²SCAN": 3.41}], "agreement": {"margin": 0.05, "HISS against HSE06": {"on_each_member's_sign": {"agree": 2, "disagree": 0}, "on_each_pair's_order": {"agree": 1, "disagree": 0}, "mean_difference": 0.55, "mean_absolute_difference_as_percent_of_the_mean_size": 14.6, "mean_absolute_difference_in_changes_between_members_as_percent_of_their_mean_size": 22.2}, "TASK against HSE06": {"on_each_member's_sign": {"agree": 2, "disagree": 0}, "on_each_pair's_order": {"agree": 1, "disagree": 0}, "mean_difference": -0.305, "mean_absolute_difference_as_percent_of_the_mean_size": 8.1, "mean_absolute_difference_in_changes_between_members_as_percent_of_their_mean_size": 2.2}, "r²SCAN against HSE06": {"on_each_member's_sign": {"agree": 2, "disagree": 0}, "on_each_pair's_order": {"agree": 1, "disagree": 0}, "mean_difference": -0.58, "mean_absolute_difference_as_percent_of_the_mean_size": 15.4, "mean_absolute_difference_in_changes_between_members_as_percent_of_their_mean_size": 0.0}}}]}